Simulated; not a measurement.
{"step": "Co(acac)* + O* → Co* + CH3C(O)2CHC(CH3)O*", "abbreviations": {"acac": "acetylacetonate, C5H7O2"}, "face": "Co(0001)", "about": "Part of a network of reactions for the thermal atomic layer deposition of Co on itself. The slab was cut from the crystal at rev-vdW-DF2's lattice (a = 2.478, c = 4.003 Å), and is 6.0 Å thick, with its lowest 50% of atoms held. It's a magnet in rev-vdW-DF2, with up to 1.7 μB on an atom, and the learned potentials that proposed its structures take no spin. In rev-vdW-DF2's tests of this slab with Cl, CO and an adatom, a finer k-mesh than the energies' moved an energy of adsorption by up to 0.02 eV (1.2%), a wider cell (where the site was the same) by 0.01 eV (0.7%), and more held layers by 0.02 eV (0.9%), where the percentages are of those energies' mean size. r²SCAN+rVV10 makes the clean slab a stronger magnet than rev-vdW-DF2 does (1.80 μB an atom against 1.67), and can stand apart on it: counted from CH₄ and H₂, it puts a C atom 0.67 eV higher, against at most 0.13 on the pure metals without spin.", "method": "Plane-wave PAW DFT in our DFT code. rev-vdW-DF2 made the structures and vibrations, from starts that learned potentials proposed, and r²SCAN+rVV10, optB88-vdW and RPBE are single points on those structures. optB88-vdW is close kin to rev-vdW-DF2, so their agreement shows little, and RPBE has no dispersion, so it binds large fragments too weakly. A star marks what is adsorbed. Each fragment is alone in its cell on a clean face, where a film that grows is crowded and rough. Energies are electronic, with no zero-point energy unless they say so. The slab is Co64, with its lowest 32 atoms held, in a cell of 0.85 nm² by 22.5 Å, with a dipole correction. Its k-mesh is 2×2 shifted for structures and 3×3 shifted for energies, which are extrapolated from a Gaussian smearing of 0.2 eV. Each energy had a search for lower electronic states. rev-vdW-DF2's also tested for a magnet, and the other methods have spin only where it found one. Wavenumbers are with the slab held still, so by the reduced mass the stretch of a bond to one of its atoms is too low, by up to about half where that atom is much the lighter. Reactants and products are each at their lowest found, and apart, from runs that aren't among those timed here. Atoms count as bonded within 1.22 times the sum of their covalent radii plus 0.1 Å, and hollows of different stacking aren't told apart.", "search": "The learned potential PET-MAD began 64 scans, and refined the lowest. Another learned potential climbed from 32 copies of the lowest tops. DFT tried 2 of the lowest paths, and a lower one may exist. Moves between sites and conformers are taken to be faster than the step. One calculator jumped between all these structures, which is the likely cause of any warning on its trajectory's energy.", "known_errors": ["Against 15 barriers of small molecules on Ru, Rh, Ir and NiAl, derived from measurements (three are those of functionals that match molecular beams, one of them RPBE), the mean absolute error was 0.41 eV (46% of the mean size) in rev-vdW-DF2, 0.50 (55%) in r²SCAN+rVV10, 0.35 (39%) in optB88-vdW and 0.16 (18%) in RPBE. On average rev-vdW-DF2 put the 7 from the gas 0.56 eV (77%) too low, the 5 splittings on the surface 0.29 eV (31%) too low and the 3 recombinations 0.28 eV (22%) too high. In rev-vdW-DF2, 29 differences between them of over 0.2 eV (0.87 on average) were 58% off, and 86% had the right sign. So rev-vdW-DF2 missed our pass mark (0.2 eV and 25%, with differences under 50% off and 85% right in sign). RPBE met it. Trends between faces are barely tested. No measured case had a halogen, a precursor or a large ligand, or was on Mo or a silicide.", "In all 26 whole reactions that were checked against tabulated enthalpies (of metal halides, carbonyls and RuO₄), all four methods put the way from the gaseous precursor to the film too far uphill, by a mean 1.6 to 1.9 eV a molecule (47% to 57% of the mean size). Their spread doesn't show this error, and how it's shared among the steps is unknown.", "A random 162 steps were searched again on PET-MAD alone, about three times as hard and from another seed. In rev-vdW-DF2 its top was over 0.1 eV lower (about 14% of a typical barrier) in 24, and that much higher in 11. Only 10 of the lower ones were converged saddles that lead to the products, and those were at most 0.5 eV lower.", "As a test of the program alone, VASP made r²SCAN+rVV10 single points on the same structures for 1099 steps of smaller fragments without spin. Its barriers differed from our DFT code's by a mean 0.004 eV (0.6% of their mean size), and by at most 0.03."], "outcome": "On the lowest proposed path DFT couldn't converge this step's saddle, so the barrier is only an estimate, which may be too high or too low. The top is no stationary point: DFT relaxed it with its reacting coordinates held where PET-MAD's path was highest, and with springs on any other bond within the adsorbate that was about to part. ", "reaction_energy_eV": {"rev-vdW-DF2": 0.94, "r²SCAN+rVV10": 0.31, "optB88-vdW": 0.94, "RPBE": 0.85, "range": "0.63 eV, 83% of their mean size (0.63 eV without RPBE)", "signs": "agree"}, "in_rev-vdW-DF2": {"apart": {"Co(acac)*": "Co to 4 Co; C to 1 Co (×2); O to 2 Co; C to 3 Co", "O*": "O to 3 Co", "Co*": "Co to 3 Co", "CH3C(O)2CHC(CH3)O*": "C to 1 Co (×3); O to 2 Co (×2); O to 3 Co"}, "at_the_top": {"bonds_to_the_slab_Å": {"Co1–Co(s)": [2.24, 2.25, 2.25], "C6–Co(s)": [2.04], "O7–Co(s)": [2.02, 2.08], "C8–Co(s)": [2.14], "O15–Co(s)": [2.06, 2.11], "O16–Co(s)": [1.92, 1.97, 2.0]}, "own_bonds_Å": {"C2–C6": 1.5, "C6–C8": 1.46, "C8–C10": 1.52, "C10–C11": 1.51, "C10–O15": 1.33}, "bader_charge_e": -1.76, "bader_charges_e": {"Co1": 0.07, "C2": 0.03, "C6": 0.49, "O7": -1.06, "C8": -0.2, "C10": 0.81, "C11": 0.05, "O15": -1.12, "O16": -0.95}, "work_function_eV": {"clean": 5.21, "with_it": 3.97}, "d_band_centre_of_the_bonded_atoms_when_clean_eV": -1.39, "moment_of_the_cell_μB": {"clean": 106.89, "with_it": 108.81}, "largest_move_of_a_slab_atom_Å": 0.29, "wavenumbers_cm-1": "293i 106 113 116 130 134 166 196 217 226 236 237 248 266 314 360 373 413 442 496 509 570 640 801 841 928 947 974 990 1005 1112 1144 1213 1230 1333 1342 1346 1402 1417 1421 1425 2902 2942 2963 2984 3014 3018 3047"}}, "run_times": ["a search for a fragment's poses with the learned potential PET-MAD (79 atoms): 1,106 s on 16 vCPUs (Intel Xeon).", "a search for a step's saddles with the learned potential PET-MAD (80 atoms): 4,933 s on 16 vCPUs (Intel Xeon).", "rev-vdW-DF2 search for a saddle and its ends in our DFT code, with the learned potential PET-MAD choosing the steps (80 atoms): 9,332 s on 16 vCPUs (Intel Xeon).", "rev-vdW-DF2 relaxation of a slab in our DFT code (64 atoms): 82 s on 16 vCPUs (Intel Xeon).", "rev-vdW-DF2 single point on a slab in our DFT code, with a search for lower electronic states, 3 runs (64 to 80 atoms): 138 to 325 s each on 16 vCPUs (Intel Xeon).", "r²SCAN+rVV10 single point on a slab in our DFT code, with a search for lower electronic states, 2 runs (64 to 80 atoms): 241 to 599 s each on 16 vCPUs (AMD EPYC, Intel Xeon).", "optB88-vdW single point on a slab in our DFT code, with a search for lower electronic states, 2 runs (64 to 80 atoms): 152 to 277 s each on 16 vCPUs (AMD EPYC, Intel Xeon).", "RPBE single point on a slab in our DFT code, with a search for lower electronic states, 2 runs (64 to 80 atoms): 124 to 170 s each on 16 vCPUs (AMD EPYC).", "searches for saddles and their ends with a learned potential, and not DFT (80 atoms): 20 s on one shared H100.", "rev-vdW-DF2 force constants of an adsorbate by finite differences in our DFT code, 3 runs (80 atoms): 649 to 2,338 s each on 16 vCPUs (AMD EPYC, Intel Xeon)."]}